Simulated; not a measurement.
{"formula": "Mg2CrO2(BO3)", "space_group": "Pbam", "property": "band gap", "method": {"name": "HSE06, without phonons or spin–orbit coupling", "program": "dft", "known_error": "In our tests on 44 magnetic insulators of 3d metals, HSE06 missed the measured gap, mostly an edge of absorption, by 0.7 eV on average, and was usually too wide."}, "notes": ["Whether the gap is direct is judged in the zone of the magnetic cell, which is twice as large as the crystal's primitive cell and folds its bands.", "Excitations within a partly filled d shell can absorb light far below this gap.", "The remaining notes are on the crystal's structure and ground state.", "r²SCAN+U can choose the wrong magnetic order, or give one to a crystal that really has none."], "values": {"band_gap_eV": 5.0, "gap_type": "indirect", "least_direct_gap_eV": 5.11, "sizes_of_the_largest_moments_within_atomic_spheres_μB": {"Cr": 2.44}}, "structure": {"cell": {"a": 9.244, "b": 12.16, "c": 2.989}, "sites": [["Mg", "2a", 0, 0, 0], ["Mg", "2d", 0, 0.5, 0.5], ["Mg", "4g", -0.0001, 0.2809, 0], ["Cr", "4h", 0.2407, 0.887, 0.5], ["B", "4h", 0.2299, 0.1401, 0.5], ["O", "4g", 0.1086, 0.8573, 0], ["O", "4g", 0.1194, 0.4237, 0], ["O", "4h", 0.1224, 0.6418, 0.5], ["O", "4h", 0.1517, 0.0423, 0.5], ["O", "4h", 0.1537, 0.2383, 0.5]], "relaxed_in": "r²SCAN+U (U = 1 eV on Cr)", "starting_structure": "a guess, made by putting other elements into another crystal's structure, and relaxing or resizing it with learned potentials"}, "ground_state": {"method": "r²SCAN+U", "program": "dft", "energy_above_hull_meV_per_atom": 0, "band_gap_eV": 3.43, "magnetic_order": "antiferromagnetic"}, "run_times": {"this_property": ["HSE06 single point with band energies (72 atoms, 8 k-points, bands at 4 k-points, spin-polarised): 1.7 min on 32 vCPUs (AMD EPYC)."]}}